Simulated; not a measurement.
{"formula": "Ba2CaAl2P4", "space_group": "C2/m", "property": "effective masses", "method": {"name": "r²SCAN+rVV10 without spin–orbit coupling or phonons, as the bare bands' conductivity masses, averaged over each edge's carriers at 300 K", "program": "The DFT code and BoltzTraP2 26.3.1", "known_error": "In our tests against HSE06 with spin–orbit coupling, r²SCAN's mean masses were 8% off for the electrons of 12 semiconductors and 13% off for the holes of nine, which were mostly too light."}, "notes": ["A carrier's mass is the harmonic mean over directions.", "The distance to the next band is the least at one k-point, among the states within 0.1 eV of the edge.", "Coordinates of k are in the reciprocal axes of the conventional cell."], "caution": "The crystal's structure or ground state is in some doubt; see the notes after the results.", "structure": {"cell": {"a": 15.568, "b": 4.015, "c": 7.581, "beta": 109.69}, "sites": [["Ba", "4i", 0.1233, 0, 0.5421], ["Ca", "2a", 0, 0, 0], ["Al", "4i", 0.329, 0, 0.0229], ["P", "4i", 0.2109, 0, 0.1747], ["P", "4i", 0.4723, 0, 0.2469]], "relaxed_in": "r²SCAN+rVV10", "starting_structure": "a calculated one from the Alexandria database"}, "values": {"electron_mass_mₑ": 0.36, "electron_masses_by_direction_mₑ": {"along b": 0.17, "at 9° from c": 0.61, "at 9° from the normal to the bc plane": 1.2}, "electron_density_of_states_mass_mₑ": 0.48, "effective_density_of_conduction_states_at_300_K_per_cm3": 8.4e+18, "conduction_bottom_at": "zone-boundary point k = (1, 0, 0)", "distance_to_the_next_conduction_band_eV": 1.13, "hole_mass_mₑ": 0.84, "hole_masses_by_direction_mₑ": {"at 7° from c": 0.48, "along b": 1.0, "at 7° from the normal to the bc plane": 2.0}, "hole_density_of_states_mass_mₑ": 1.6, "effective_density_of_valence_states_at_300_K_per_cm3": 5.3e+19, "valence_top_at": "near k = (0.93, 0.12, 0)", "distance_to_the_next_valence_band_eV": 0.13}, "ground_state": {"method": "r²SCAN+rVV10", "program": "dft", "energy_above_hull_meV_per_atom": 6, "magnetic_order": "none"}, "notes_on_the_results": {"notes": ["The remaining notes are on the crystal's structure and ground state.", "At its size, the gap in r²SCAN+rVV10 is typically 20 to 40% too narrow, by our tests, and can be under half the real one."]}, "run_times": {"this_property": ["r²SCAN+rVV10 single point with band energies, 5 runs (9 atoms, 108 k-points): from 6 s (bands at 72 k-points) to 10 s (bands at 320 k-points) on 16 vCPUs (AMD EPYC), summing to 43 s.", "r²SCAN+rVV10 single point with band energies (9 atoms, 108 k-points, bands at 1 k-point): 7 s on 4 vCPUs (AMD EPYC).", "BoltzTraP2, band interpolation and Boltzmann transport (9 atoms, 3 bands, 569 irreducible k-points): 5 s on 4 vCPUs (AMD EPYC).", "Together these used 12 vCPU-minutes."]}}